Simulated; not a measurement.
{"formula": "Cs2In2(Te4O10)(TeO3)2", "space_group": "P-1", "property": "surface energy and band edges", "of": {"face": "(0 1 0)", "termination": "Te, with O at 0.11 Å beneath it as cut"}, "method": {"name": "r²SCAN on a slab, with HSE06 for the band edges that are marked so", "program": "dft", "known_error": "In our tests on ten faces, ionisation energies were on average 0.4 eV off in HSE06 and 0.8 in r²SCAN, and up to 1.1 and 1.7 too low (MgO), and seven faces' affinities 0.3 and 0.4 eV off on average, and up to 0.9 and 1.2; the surface energy is untested."}, "notes": ["The cut parts a slightly buckled plane of atoms, and a face that ends in the whole plane can have very different values.", "The cut breaks 15.1 Cs–O (3.06 to 3.80 Å) and 3.0 Te–O (2.14 Å) bonds per nm², for the two new faces together.", "The slab is bare and stoichiometric. A learned potential (PET-OMat) chose its cut and starting positions, from which r²SCAN relaxed it, with its middle held. A reconstruction may have been missed.", "The values leave out spin–orbit coupling.", "The remaining notes are on the crystal's structure and ground state.", "The gap in r²SCAN is typically 20 to 30% too narrow, by our tests."], "structure": {"cell": {"a": 5.831, "b": 7.849, "c": 11.349, "alpha": 79.27, "beta": 89.44, "gamma": 70.03}, "sites": [["Cs", "2i", 0.1743, 0.6128, 0.3385], ["In", "1a", 0, 0, 0], ["In", "1f", 0.5, 0, 0.5], ["Te", "2i", 0.0721, 0.8276, 0.6524], ["Te", "2i", 0.2191, 0.5136, 0.9206], ["Te", "2i", 0.4856, 0.0227, 0.1655], ["O", "2i", 0.1108, 0.4708, 0.1016], ["O", "2i", 0.1683, 0.222, 0.4278], ["O", "2i", 0.1724, 0.7611, 0.9194], ["O", "2i", 0.2278, 0.5778, 0.7341], ["O", "2i", 0.2413, 0.127, 0.9025], ["O", "2i", 0.2761, 0.8928, 0.1477], ["O", "2i", 0.2884, 0.8168, 0.5296], ["O", "2i", 0.4076, 0.0775, 0.6733]], "relaxed_in": "r²SCAN", "starting_structure": "a measured one from the Crystallography Open Database", "slab": {"atoms": 78, "thickness_A": 21.7, "surface_cell": {"a": 5.83, "b": 11.35, "gamma": 90.6}}}, "values": {"surface_energy_J_per_m2": 0.34, "ionisation_energy_eV": 5.86, "electron_affinity_eV": 2.31, "ionisation_energy_hse06_eV": 6.44, "electron_affinity_hse06_eV": 2.08, "gap_at_face_eV": 3.55, "tensile_surface_stress_averaged_over_directions_N_per_m": 0.3, "outer_atoms_move_out_from_slab_middle_A": {"Te": -0.06}}, "ground_state": {"method": "r²SCAN", "program": "dft", "energy_above_hull_meV_per_atom": 0, "magnetic_order": "none"}, "run_times": {"this_property": ["The learned potential PET-OMat, first guess at the structure, which DFT may not use (26 atoms): 9 s on 4 vCPUs (AMD EPYC).", "The learned potential PET-OMat, screening and relaxations of candidate slabs, 4 runs (at most 128 atoms): from 2.9 min (1 face) to 9.7 min (12 faces) on 16 vCPUs, summing to 20 min.", "r²SCAN relaxation in a fixed cell, 6 runs (cell with vacuum): from 43 s (78 atoms, 3 k-points, 7 steps) to 4.8 min (130 atoms, 4 k-points, 12 steps) on 16 vCPUs, summing to 12 min.", "r²SCAN single point, 17 runs: from 5 s (26 atoms, 32 k-points) to 5.2 min (78 atoms, 50 k-points, cell with vacuum) on 16 vCPUs, summing to 23 min.", "r²SCAN single point with band energies, 3 runs (cell with vacuum): from 2.0 min (78 atoms, 8 k-points, bands at 22 k-points) to 8.7 min (130 atoms, 8 k-points, bands at 22 k-points) on 16 vCPUs (Intel Xeon), summing to 16 min.", "r²SCAN single point with band energies (26 atoms, 18 k-points, bands at 1 k-point): 22 s on 4 vCPUs (Intel Xeon).", "HSE06 single point with band energies (26 atoms, 18 k-points, bands at 4 k-points): 54 s on 16 vCPUs (Intel Xeon).", "HSE06 single point, 3 runs (cell with vacuum): from 1.8 min (78 atoms, 2 k-points) to 3.5 min (52 atoms, 6 k-points) on 16 vCPUs (Intel Xeon), summing to 8.4 min.", "Together these used 22 vCPU-hours.", "These runs were for 4 cuts of its faces together."]}}